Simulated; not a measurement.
{"series": "A molecule breaks one of a surface atom's bonds (the etchant: HF; the proton's relay: HF; the surface: amorphous Si₃N₄ with 4.3 F and 4.3 NH per nm²; the site: 1; the atom's end groups at first: F; the kind of bond: one to the solid; the earlier steps' gas: HF)", "what_changes": "the number of earlier steps on that atom", "about": "These values are gathered from the members' own records, and the series may have further members that aren't given here. A pair of members is compared in the methods that have both. The methods disagree on it if two put it in opposite orders, each by more than any stated margin, and it's otherwise too close to tell if one is within that margin. Signs are counted likewise. A percentage is null where the mean size is within the margin. Agreement between methods doesn't show that they're right.", "quantities": [{"quantity": "the barrier from the lowest earlier minimum on the surface to the saddle, in eV", "methods_and_checks": ["Plane-wave PAW DFT on slabs in VASP 6.6.1, with no zero-point terms. A learned potential proposed the structures, r²SCAN+rVV10 converged them, and any other method is a single point on those. Where 17 saddles from the same search were set against experiments, mostly for small molecules on silicon and metals, r²SCAN+rVV10's energy from the gas was off by 0.38 eV on average (70% of their mean size), and too low in 16. Against seven measured activation energies of eliminations from silanes, halodisilanes and germanes in the gas, r²SCAN+rVV10 with zero-point terms was off by 0.18 eV on average (8%), and missed our mark on the changes between like reactions (0.28 eV off, or about 100% of their mean size). On those molecules ωB97M-V (7%) and CCSD(T) (5%) met our marks. The highest step of one atom's removal didn't predict the measured activation energies of eight whole etches of Si and SiO₂, and missed our mark. Three of those, all by halogens or their atoms, had a stage for which no path to a stable product was found, and the other five were off by 0.8 eV on average (about 80%). These checks, and any counts of repeated searches, are from calculations in our DFT code, another code. The quickest 26 of 28 steps that were searched afresh in both codes had the same sort of outcome, though in one a search found only a part of the path. Their r²SCAN+rVV10 barriers and other energies differed by a mean 0.018 eV (under 2%), and by at most 0.05 eV but for two reaction energies (0.13 and 0.28 eV), whose searches probably found different products. The other 2 weren't compared. RPBE has no dispersion term, so can put a state that dispersion binds, as it does a large adsorbed molecule, far too high. The methods' agreement is therefore also counted without it."], "members": [{"member": "0, (*N)₃SiF, bond to *N (a back bond)", "note": "Its own record lists a doubt. DFT also followed a path whose top lies 0.63 eV lower. It was passed over for a side reaction or for its product, so there may be an easier way.", "r²SCAN+rVV10": 1.34, "HSE06-D3(BJ)": 1.54, "rev-vdW-DF2": 1.34, "RPBE": 1.74}, {"member": "1, (*N)₂SiF₂, bond to *N (a back bond)", "note": "Only a part of the step has a saddle."}, {"member": "2, (*N)SiF₃, bond to *N (a back bond)", "note": "Its own record lists a doubt. In its adsorbed complex a proton is shared or has passed to a base.", "r²SCAN+rVV10": 1.44, "HSE06-D3(BJ)": 1.48, "rev-vdW-DF2": 1.43, "RPBE": 1.43}], "agreement": {"margin": 0.03, "all methods but RPBE": {"on_each_member's_sign": {"agree": 2, "disagree": 0}, "on_each_pair's_order": {"agree": 0, "disagree": 1}}, "all methods": {"on_each_member's_sign": {"agree": 2, "disagree": 0}, "on_each_pair's_order": {"agree": 0, "disagree": 1}}, "HSE06-D3(BJ) against r²SCAN+rVV10": {"on_each_member's_sign": {"agree": 2, "disagree": 0}, "on_each_pair's_order": {"agree": 0, "disagree": 1}, "mean_difference": 0.12, "mean_absolute_difference_as_percent_of_the_mean_size": 8.6, "mean_absolute_difference_in_changes_between_members_as_percent_of_their_mean_size": 160.0}, "rev-vdW-DF2 against r²SCAN+rVV10": {"on_each_member's_sign": {"agree": 2, "disagree": 0}, "on_each_pair's_order": {"agree": 1, "disagree": 0}, "mean_difference": -0.005, "mean_absolute_difference_as_percent_of_the_mean_size": 0.4, "mean_absolute_difference_in_changes_between_members_as_percent_of_their_mean_size": 10.0}, "RPBE against r²SCAN+rVV10": {"on_each_member's_sign": {"agree": 2, "disagree": 0}, "on_each_pair's_order": {"agree": 0, "disagree": 1}, "mean_difference": 0.195, "mean_absolute_difference_as_percent_of_the_mean_size": 14.7, "mean_absolute_difference_in_changes_between_members_as_percent_of_their_mean_size": 410.0}}}, {"quantity": "the largest rise on the whole way from the reactants to the products, any desorption included, in eV", "methods_and_checks": ["Plane-wave PAW DFT on slabs in VASP 6.6.1, with no zero-point terms. A learned potential proposed the structures, r²SCAN+rVV10 converged them, and any other method is a single point on those. Where 17 saddles from the same search were set against experiments, mostly for small molecules on silicon and metals, r²SCAN+rVV10's energy from the gas was off by 0.38 eV on average (70% of their mean size), and too low in 16. Against seven measured activation energies of eliminations from silanes, halodisilanes and germanes in the gas, r²SCAN+rVV10 with zero-point terms was off by 0.18 eV on average (8%), and missed our mark on the changes between like reactions (0.28 eV off, or about 100% of their mean size). On those molecules ωB97M-V (7%) and CCSD(T) (5%) met our marks. The highest step of one atom's removal didn't predict the measured activation energies of eight whole etches of Si and SiO₂, and missed our mark. Three of those, all by halogens or their atoms, had a stage for which no path to a stable product was found, and the other five were off by 0.8 eV on average (about 80%). These checks, and any counts of repeated searches, are from calculations in our DFT code, another code. The quickest 26 of 28 steps that were searched afresh in both codes had the same sort of outcome, though in one a search found only a part of the path. Their r²SCAN+rVV10 barriers and other energies differed by a mean 0.018 eV (under 2%), and by at most 0.05 eV but for two reaction energies (0.13 and 0.28 eV), whose searches probably found different products. The other 2 weren't compared. RPBE has no dispersion term, so can put a state that dispersion binds, as it does a large adsorbed molecule, far too high. The methods' agreement is therefore also counted without it."], "members": [{"member": "0, (*N)₃SiF, bond to *N (a back bond)", "note": "Its own record lists a doubt.", "r²SCAN+rVV10": 1.34, "HSE06-D3(BJ)": 1.54, "rev-vdW-DF2": 1.34, "RPBE": 1.74}, {"member": "1, (*N)₂SiF₂, bond to *N (a back bond)", "note": "Only a part of the step has a saddle."}, {"member": "2, (*N)SiF₃, bond to *N (a back bond)", "note": "Its own record lists a doubt. In its adsorbed complex a proton is shared or has passed to a base.", "r²SCAN+rVV10": 1.44, "HSE06-D3(BJ)": 1.48, "rev-vdW-DF2": 1.43, "RPBE": 1.43}], "agreement": {"margin": 0.03, "all methods but RPBE": {"on_each_member's_sign": {"agree": 2, "disagree": 0}, "on_each_pair's_order": {"agree": 0, "disagree": 1}}, "all methods": {"on_each_member's_sign": {"agree": 2, "disagree": 0}, "on_each_pair's_order": {"agree": 0, "disagree": 1}}, "HSE06-D3(BJ) against r²SCAN+rVV10": {"on_each_member's_sign": {"agree": 2, "disagree": 0}, "on_each_pair's_order": {"agree": 0, "disagree": 1}, "mean_difference": 0.12, "mean_absolute_difference_as_percent_of_the_mean_size": 8.6, "mean_absolute_difference_in_changes_between_members_as_percent_of_their_mean_size": 160.0}, "rev-vdW-DF2 against r²SCAN+rVV10": {"on_each_member's_sign": {"agree": 2, "disagree": 0}, "on_each_pair's_order": {"agree": 1, "disagree": 0}, "mean_difference": -0.005, "mean_absolute_difference_as_percent_of_the_mean_size": 0.4, "mean_absolute_difference_in_changes_between_members_as_percent_of_their_mean_size": 10.0}, "RPBE against r²SCAN+rVV10": {"on_each_member's_sign": {"agree": 2, "disagree": 0}, "on_each_pair's_order": {"agree": 0, "disagree": 1}, "mean_difference": 0.195, "mean_absolute_difference_as_percent_of_the_mean_size": 14.7, "mean_absolute_difference_in_changes_between_members_as_percent_of_their_mean_size": 410.0}}}, {"quantity": "the saddle's energy from the gas, in eV", "methods_and_checks": ["Plane-wave PAW DFT on slabs in VASP 6.6.1, with no zero-point terms. A learned potential proposed the structures, r²SCAN+rVV10 converged them, and any other method is a single point on those. Where 17 saddles from the same search were set against experiments, mostly for small molecules on silicon and metals, r²SCAN+rVV10's energy from the gas was off by 0.38 eV on average (70% of their mean size), and too low in 16. Against seven measured activation energies of eliminations from silanes, halodisilanes and germanes in the gas, r²SCAN+rVV10 with zero-point terms was off by 0.18 eV on average (8%), and missed our mark on the changes between like reactions (0.28 eV off, or about 100% of their mean size). On those molecules ωB97M-V (7%) and CCSD(T) (5%) met our marks. The highest step of one atom's removal didn't predict the measured activation energies of eight whole etches of Si and SiO₂, and missed our mark. Three of those, all by halogens or their atoms, had a stage for which no path to a stable product was found, and the other five were off by 0.8 eV on average (about 80%). These checks, and any counts of repeated searches, are from calculations in our DFT code, another code. The quickest 26 of 28 steps that were searched afresh in both codes had the same sort of outcome, though in one a search found only a part of the path. Their r²SCAN+rVV10 barriers and other energies differed by a mean 0.018 eV (under 2%), and by at most 0.05 eV but for two reaction energies (0.13 and 0.28 eV), whose searches probably found different products. The other 2 weren't compared. RPBE has no dispersion term, so can put a state that dispersion binds, as it does a large adsorbed molecule, far too high. The methods' agreement is therefore also counted without it."], "members": [{"member": "0, (*N)₃SiF, bond to *N (a back bond)", "note": "Its own record lists a doubt.", "r²SCAN+rVV10": 0.15, "HSE06-D3(BJ)": 0.47, "rev-vdW-DF2": 0.24, "RPBE": 1.17}, {"member": "1, (*N)₂SiF₂, bond to *N (a back bond)", "note": "Only a part of the step has a saddle."}, {"member": "2, (*N)SiF₃, bond to *N (a back bond)", "note": "Its own record lists a doubt. In its adsorbed complex a proton is shared or has passed to a base.", "r²SCAN+rVV10": -0.09, "HSE06-D3(BJ)": 0.2, "rev-vdW-DF2": 0.03, "RPBE": 0.85}], "agreement": {"margin": 0.03, "all methods but RPBE": {"on_each_member's_sign": {"agree": 1, "disagree": 1}, "on_each_pair's_order": {"agree": 1, "disagree": 0}}, "all methods": {"on_each_member's_sign": {"agree": 1, "disagree": 1}, "on_each_pair's_order": {"agree": 1, "disagree": 0}}, "HSE06-D3(BJ) against r²SCAN+rVV10": {"on_each_member's_sign": {"agree": 1, "disagree": 1}, "on_each_pair's_order": {"agree": 1, "disagree": 0}, "mean_difference": 0.305, "mean_absolute_difference_as_percent_of_the_mean_size": 254.2, "mean_absolute_difference_in_changes_between_members_as_percent_of_their_mean_size": 12.5}, "rev-vdW-DF2 against r²SCAN+rVV10": {"on_each_member's_sign": {"agree": 1, "disagree": 0, "too_close_to_tell": 1}, "on_each_pair's_order": {"agree": 1, "disagree": 0}, "mean_difference": 0.105, "mean_absolute_difference_as_percent_of_the_mean_size": 87.5, "mean_absolute_difference_in_changes_between_members_as_percent_of_their_mean_size": 12.5}, "RPBE against r²SCAN+rVV10": {"on_each_member's_sign": {"agree": 1, "disagree": 1}, "on_each_pair's_order": {"agree": 1, "disagree": 0}, "mean_difference": 0.98, "mean_absolute_difference_as_percent_of_the_mean_size": 816.7, "mean_absolute_difference_in_changes_between_members_as_percent_of_their_mean_size": 33.3}}}, {"quantity": "the adsorption energy, in eV", "methods_and_checks": ["Plane-wave PAW DFT on slabs in VASP 6.6.1, with no zero-point terms. A learned potential proposed the structures, r²SCAN+rVV10 converged them, and any other method is a single point on those. Where 17 saddles from the same search were set against experiments, mostly for small molecules on silicon and metals, r²SCAN+rVV10's energy from the gas was off by 0.38 eV on average (70% of their mean size), and too low in 16. Against seven measured activation energies of eliminations from silanes, halodisilanes and germanes in the gas, r²SCAN+rVV10 with zero-point terms was off by 0.18 eV on average (8%), and missed our mark on the changes between like reactions (0.28 eV off, or about 100% of their mean size). On those molecules ωB97M-V (7%) and CCSD(T) (5%) met our marks. The highest step of one atom's removal didn't predict the measured activation energies of eight whole etches of Si and SiO₂, and missed our mark. Three of those, all by halogens or their atoms, had a stage for which no path to a stable product was found, and the other five were off by 0.8 eV on average (about 80%). These checks, and any counts of repeated searches, are from calculations in our DFT code, another code. The quickest 26 of 28 steps that were searched afresh in both codes had the same sort of outcome, though in one a search found only a part of the path. Their r²SCAN+rVV10 barriers and other energies differed by a mean 0.018 eV (under 2%), and by at most 0.05 eV but for two reaction energies (0.13 and 0.28 eV), whose searches probably found different products. The other 2 weren't compared. RPBE has no dispersion term, so can put a state that dispersion binds, as it does a large adsorbed molecule, far too high. The methods' agreement is therefore also counted without it."], "members": [{"member": "0, (*N)₃SiF, bond to *N (a back bond)", "note": "Its own record lists a doubt.", "r²SCAN+rVV10": -1.18, "HSE06-D3(BJ)": -1.07, "rev-vdW-DF2": -1.1, "RPBE": -0.57}, {"member": "1, (*N)₂SiF₂, bond to *N (a back bond)", "note": "Its own record lists a doubt.", "r²SCAN+rVV10": -1.03, "HSE06-D3(BJ)": -0.9, "rev-vdW-DF2": -0.93, "RPBE": -0.37}, {"member": "2, (*N)SiF₃, bond to *N (a back bond)", "note": "Its own record lists a doubt. In its adsorbed complex a proton is shared or has passed to a base.", "r²SCAN+rVV10": -1.53, "HSE06-D3(BJ)": -1.28, "rev-vdW-DF2": -1.4, "RPBE": -0.58}], "agreement": {"margin": 0.03, "all methods but RPBE": {"on_each_member's_sign": {"agree": 3, "disagree": 0}, "on_each_pair's_order": {"agree": 3, "disagree": 0}}, "all methods": {"on_each_member's_sign": {"agree": 3, "disagree": 0}, "on_each_pair's_order": {"agree": 2, "disagree": 0, "too_close_to_tell": 1}}, "HSE06-D3(BJ) against r²SCAN+rVV10": {"on_each_member's_sign": {"agree": 3, "disagree": 0}, "on_each_pair's_order": {"agree": 3, "disagree": 0}, "mean_difference": 0.163, "mean_absolute_difference_as_percent_of_the_mean_size": 13.1, "mean_absolute_difference_in_changes_between_members_as_percent_of_their_mean_size": 28.0}, "rev-vdW-DF2 against r²SCAN+rVV10": {"on_each_member's_sign": {"agree": 3, "disagree": 0}, "on_each_pair's_order": {"agree": 3, "disagree": 0}, "mean_difference": 0.103, "mean_absolute_difference_as_percent_of_the_mean_size": 8.3, "mean_absolute_difference_in_changes_between_members_as_percent_of_their_mean_size": 10.0}, "RPBE against r²SCAN+rVV10": {"on_each_member's_sign": {"agree": 3, "disagree": 0}, "on_each_pair's_order": {"agree": 2, "disagree": 0, "too_close_to_tell": 1}, "mean_difference": 0.74, "mean_absolute_difference_as_percent_of_the_mean_size": 59.4, "mean_absolute_difference_in_changes_between_members_as_percent_of_their_mean_size": 68.0}}}, {"quantity": "the reaction energy, in eV", "methods_and_checks": ["Plane-wave PAW DFT on slabs in VASP 6.6.1, with no zero-point terms. A learned potential proposed the structures, r²SCAN+rVV10 converged them, and any other method is a single point on those. Where 17 saddles from the same search were set against experiments, mostly for small molecules on silicon and metals, r²SCAN+rVV10's energy from the gas was off by 0.38 eV on average (70% of their mean size), and too low in 16. Against seven measured activation energies of eliminations from silanes, halodisilanes and germanes in the gas, r²SCAN+rVV10 with zero-point terms was off by 0.18 eV on average (8%), and missed our mark on the changes between like reactions (0.28 eV off, or about 100% of their mean size). On those molecules ωB97M-V (7%) and CCSD(T) (5%) met our marks. The highest step of one atom's removal didn't predict the measured activation energies of eight whole etches of Si and SiO₂, and missed our mark. Three of those, all by halogens or their atoms, had a stage for which no path to a stable product was found, and the other five were off by 0.8 eV on average (about 80%). These checks, and any counts of repeated searches, are from calculations in our DFT code, another code. The quickest 26 of 28 steps that were searched afresh in both codes had the same sort of outcome, though in one a search found only a part of the path. Their r²SCAN+rVV10 barriers and other energies differed by a mean 0.018 eV (under 2%), and by at most 0.05 eV but for two reaction energies (0.13 and 0.28 eV), whose searches probably found different products. The other 2 weren't compared. RPBE has no dispersion term, so can put a state that dispersion binds, as it does a large adsorbed molecule, far too high. The methods' agreement is therefore also counted without it."], "members": [{"member": "0, (*N)₃SiF, bond to *N (a back bond)", "note": "Its own record lists a doubt.", "r²SCAN+rVV10": -2.05, "HSE06-D3(BJ)": -1.91, "rev-vdW-DF2": -1.81, "RPBE": -1.57}, {"member": "1, (*N)₂SiF₂, bond to *N (a back bond)", "note": "Its own record lists a doubt. It's to the lowest product found, which is at another bond or site than the path. The path's own is -1.09 eV in r²SCAN+rVV10.", "r²SCAN+rVV10": -1.49, "HSE06-D3(BJ)": -1.38, "rev-vdW-DF2": -1.3, "RPBE": -1.19}, {"member": "2, (*N)SiF₃, bond to *N (a back bond)", "note": "Its own record lists a doubt. In its adsorbed complex a proton is shared or has passed to a base.", "r²SCAN+rVV10": -0.42, "HSE06-D3(BJ)": -0.27, "rev-vdW-DF2": -0.39, "RPBE": -0.75}], "agreement": {"margin": 0.03, "all methods but RPBE": {"on_each_member's_sign": {"agree": 3, "disagree": 0}, "on_each_pair's_order": {"agree": 3, "disagree": 0}}, "all methods": {"on_each_member's_sign": {"agree": 3, "disagree": 0}, "on_each_pair's_order": {"agree": 3, "disagree": 0}}, "HSE06-D3(BJ) against r²SCAN+rVV10": {"on_each_member's_sign": {"agree": 3, "disagree": 0}, "on_each_pair's_order": {"agree": 3, "disagree": 0}, "mean_difference": 0.133, "mean_absolute_difference_as_percent_of_the_mean_size": 10.1, "mean_absolute_difference_in_changes_between_members_as_percent_of_their_mean_size": 2.5}, "rev-vdW-DF2 against r²SCAN+rVV10": {"on_each_member's_sign": {"agree": 3, "disagree": 0}, "on_each_pair's_order": {"agree": 3, "disagree": 0}, "mean_difference": 0.153, "mean_absolute_difference_as_percent_of_the_mean_size": 11.6, "mean_absolute_difference_in_changes_between_members_as_percent_of_their_mean_size": 12.9}, "RPBE against r²SCAN+rVV10": {"on_each_member's_sign": {"agree": 3, "disagree": 0}, "on_each_pair's_order": {"agree": 3, "disagree": 0}, "mean_difference": 0.15, "mean_absolute_difference_as_percent_of_the_mean_size": 28.0, "mean_absolute_difference_in_changes_between_members_as_percent_of_their_mean_size": 49.7}}}]}